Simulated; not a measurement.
{"material": "amorphous SiO₂/largely crystalline HfO₂ with an oxide layer of 75% Ac and 25% Lu", "family": "dipole layers between amorphous silica and largely crystalline hafnia", "design": {"dopant": "Ac", "codopant": "Lu", "share": 25}, "added_cations_1e14_per_cm2": {"Ac": 5.44, "Lu": 1.81}, "method": "Learned potentials made this structure. NEP89 quenched the two films, and PET-MAD relaxed them, and then, with every mass set to 25 u, melted the middle of the stack at 5000 K, held it at 3200 K for 4.5 ps, cooled it to 1400 K in 9 ps and then to 100 K, and relaxed it. r²SCAN at 500 eV (PAW, Γ point, dipole correction) then relaxed it for up to 12 steps, towards 0.12 eV/Å. Atoms tagged 0 stayed where the potentials put them, and those tagged 2 moved as one body. The undoped stacks' and crystalline oxides' values were calculated beforehand in the DFT code, with the same PAW files. A threshold shift is the vacuum step of a blank, which is the same stack with a layer of HfO₂, less this stack's.", "check_against_measurements": "This method missed its check: for six elements, differences between mean shifts were 0.32 V off, where 0.25 was allowed and predicting no change gives 0.44. That supports a large change's direction, and not its size. The other quantities are unchecked. No measured shift was compared for Ac. No measured shift was compared for Lu.", "limits": "There is no silicon channel, gate metal or fixed charge, and the layer was put at the interface by hand. The potentials have no explicit long-range electrostatics. PET-MAD's energies favour large dipoles more than r²SCAN's do, so it probably exaggerates differences between layers. The slab's free faces can set its gap. The melt's height is fixed by an assumed volume for each oxide, which the added thickness mostly repeats.", "note": "This is one small glass. Its step scatters from glass to glass by 0.6 to 1.2 V, depending on the layer, so only the mean of many is a prediction. A state's shares are as the DFT code divides it among the atoms, and another division would give other shares.", "zero_of_the_shifts": "The blank only adds HfO₂ to HfO₂, which should shift nothing, yet its vacuum step lies 0.26 ± 0.05 V from that of the stack with no layer, for an unknown cause. So the zero of these shifts is unsure by about that much, and those from the blank were mostly more negative than the measured ones.", "threshold_shift_of_all_cells_V": {"mean": -0.499, "standard_error": 0.071, "cells": 128, "mean_from_the_stack_with_no_layer": -0.234}, "r2SCAN": {"vacuum_step_hafnia_less_silica_eV": -1.685, "slab_gap_eV": 3.542, "highest_filled_state_shares": {"Si": 0.04, "O": 0.95, "Hf": 0.0, "Ac": 0.01, "Lu": 0.0}, "lowest_empty_state_shares": {"Si": 0.0, "O": 0.41, "Hf": 0.59, "Ac": 0.0, "Lu": 0.0}, "threshold_shift_V": 1.064, "largest_force_left_eV_per_angstrom": 0.246, "dopants": {"Ac": {"effective_coordination_number": 6.06, "oxygen_bond_angstrom": 2.568, "share_of_its_oxygens_on_Si": 0.68, "share_of_its_oxygens_on_Hf": 0.32}, "Lu": {"effective_coordination_number": 4.94, "oxygen_bond_angstrom": 2.191, "share_of_its_oxygens_on_Si": 0.64, "share_of_its_oxygens_on_Hf": 0.36}}, "Si_O_Si_bridges": 38, "oxygens_on_one_Si": 20, "O_O_bonds": 0}, "structure_from_the_learned_potentials": {"cell_angstrom": [10.5, 10.5, 30.0], "elements": "Si O O Si Si O O O O Si O O O Si O Si O Si O O O O Si O Si Si Si Si O O Si O O O Si Si Si Si O O O O Si O O O Si O O O O O O O O Si O O O O O O O O O Si O Si O Si O Si O O O Hf O O Hf O Hf Hf Hf O O Hf Hf O Hf O O O Hf O Hf O O O O O Hf Hf O O Hf O Hf O O O O O O Hf Hf O O Hf O O O O O Hf O Hf O O O Hf O Hf O O O Hf Hf O O Hf O O O O O O O O O Ac Ac O Lu O Ac Ac Lu O O O O O Ac Ac", "tags": "01111010111010101101110001110011001101001000010100111111110111100010000121221121212121122221121111212221221111211112212212112222221221121211212111111111111111111111", "positions_angstrom": [[6.169, 8.598, 8.65], [8.606, 9.792, 12.238], [9.523, 3.191, 9.726], [9.829, 10.032, 11.178], [8.5, 6.139, 12.331], [3.147, 6.063, 6.89], [3.702, 8.259, 11.618], [7.966, 6.501, 6.147], [5.567, 8.123, 10.033], [6.688, 7.727, 14.015], [6.184, 1.686, 16.131], [3.481, 0.656, 8.31], [7.287, 6.314, 13.451], [1.668, 5.991, 7.58], [9.825, 6.361, 13.178], [1.436, 3.488, 6.281], [1.998, 4.149, 13.736], [8.12, 10.285, 13.718], [7.749, 8.847, 8.841], [5.851, 7.411, 15.377], [5.085, 1.224, 10.332], [9.298, 0.456, 14.526], [9.06, 3.06, 6.627], [9.16, 4.525, 7.271], [2.323, 1.757, 8.498], [9.83, 4.127, 10.972], [5.7, 1.444, 14.593], [1.442, 6.212, 10.574], [2.502, 4.258, 5.268], [5.231, 5.897, 5.49], [8.766, 7.811, 9.634], [8.484, 4.572, 11.76], [0.892, 1.212, 9.019], [1.892, 6.64, 9.06], [5.164, 7.509, 11.452], [1.884, 2.885, 14.816], [6.396, 6.218, 6.634], [2.67, 7.71, 12.773], [6.425, 4.864, 7.571], [9.197, 1.808, 7.66], [0.449, 3.346, 11.86], [5.918, 7.503, 7.49], [6.14, 3.351, 6.994], [2.119, 2.193, 6.945], [5.834, 2.175, 8.064], [2.993, 2.966, 9.31], [3.899, 4.96, 5.918], [1.45, 7.306, 11.758], [10.445, 3.09, 5.686], [4.702, 3.563, 6.245], [3.231, 6.601, 13.76], [2.454, 9.033, 13.701], [0.003, 5.51, 10.455], [2.432, 5.025, 11.175], [5.17, 5.927, 11.462], [1.979, 3.773, 12.138], [10.471, 2.595, 19.181], [9.224, 0.688, 10.192], [7.493, 2.953, 6.112], [3.142, 3.141, 15.834], [8.163, 7.044, 10.973], [9.984, 8.709, 10.211], [3.154, 2.72, 11.95], [9.209, 6.753, 8.478], [0.376, 6.528, 6.66], [5.028, 0.92, 8.728], [5.234, 2.816, 13.888], [9.854, 1.72, 9.143], [5.696, 10.062, 8.228], [9.309, 6.097, 7.03], [1.32, 4.409, 7.641], [0.499, 9.109, 17.18], [7.336, 10.184, 22.914], [5.23, 8.874, 21.04], [2.083, 2.449, 24.68], [5.587, 3.82, 23.204], [5.624, 3.621, 21.065], [2.537, 1.116, 20.044], [3.838, 6.404, 24.307], [2.351, 9.051, 21.11], [2.086, 3.819, 23.207], [5.744, 1.522, 18.02], [9.086, 9.071, 23.207], [8.959, 0.99, 20.883], [5.589, 5.259, 24.731], [7.301, 2.118, 20.641], [0.606, 8.088, 20.538], [7.335, 7.659, 22.723], [0.338, 6.406, 24.307], [0.334, 7.658, 22.723], [9.086, 7.7, 24.68], [5.762, 5.388, 17.23], [3.93, 10.004, 19.957], [5.588, 0.009, 24.73], [2.286, 6.27, 18.432], [5.206, 1.13, 20.424], [9.752, 6.333, 20.374], [0.32, 10.145, 19.898], [2.083, 7.699, 24.682], [1.974, 3.368, 21.104], [2.086, 9.07, 23.208], [7.338, 6.405, 24.306], [3.831, 7.658, 22.724], [4.55, 0.253, 14.606], [0.336, 1.156, 24.305], [0.336, 10.183, 22.917], [0.478, 1.549, 20.761], [5.894, 6.279, 20.548], [2.866, 6.477, 16.545], [7.653, 8.205, 18.964], [0.332, 2.407, 22.721], [3.816, 5.328, 19.441], [7.775, 5.535, 19.032], [9.595, 4.598, 19.358], [7.794, 7.056, 20.571], [9.086, 0.009, 24.73], [3.83, 2.407, 22.721], [5.772, 4.725, 19.098], [0.338, 4.935, 22.917], [2.087, 0.008, 24.731], [8.843, 3.665, 21.0], [5.584, 2.45, 24.676], [1.98, 6.62, 20.501], [4.032, 7.099, 20.722], [2.089, 5.257, 24.732], [3.837, 1.156, 24.305], [9.084, 2.45, 24.676], [3.837, 4.934, 22.917], [5.584, 7.7, 24.678], [9.087, 3.821, 23.205], [4.321, 2.938, 18.588], [7.337, 1.157, 24.303], [3.836, 10.183, 22.917], [7.242, 0.611, 19.017], [6.84, 0.765, 13.616], [5.586, 9.071, 23.206], [3.794, 2.711, 20.612], [7.332, 2.41, 22.72], [6.977, 3.064, 18.869], [8.788, 9.948, 19.375], [9.088, 5.259, 24.73], [9.056, 8.701, 21.066], [7.337, 4.936, 22.915], [4.393, 0.02, 17.997], [0.672, 10.344, 12.011], [1.926, 1.43, 14.129], [3.727, 8.083, 18.963], [7.735, 8.862, 14.474], [0.9, 7.964, 18.358], [1.834, 2.176, 17.683], [0.324, 5.91, 15.269], [5.859, 8.282, 12.736], [0.661, 10.222, 14.188], [0.606, 3.18, 15.74], [4.559, 4.978, 15.045], [3.694, 8.878, 16.093], [7.34, 6.86, 17.185], [0.832, 4.942, 18.268], [1.661, 10.265, 16.964], [9.569, 9.743, 17.554], [8.99, 6.019, 16.523], [0.542, 8.417, 15.704], [4.79, 3.757, 10.469], [3.629, 0.407, 12.314]]}, "structure_after_r2SCAN": {"cell_angstrom": [10.5, 10.5, 30.0], "elements": "Si O O Si Si O O O O Si O O O Si O Si O Si O O O O Si O Si Si Si Si O O Si O O O Si Si Si Si O O O O Si O O O Si O O O O O O O O Si O O O O O O O O O Si O Si O Si O Si O O O Hf O O Hf O Hf Hf Hf O O Hf Hf O Hf O O O Hf O Hf O O O O O Hf Hf O O Hf O Hf O O O O O O Hf Hf O O Hf O O O O O Hf O Hf O O O Hf O Hf O O O Hf Hf O O Hf O O O O O O O O O Ac Ac O Lu O Ac Ac Lu O O O O O Ac Ac", "tags": "01111010111010101101110001110011001101001000010100111111110111100010000121221121212121122221121111212221221111211112212212112222221221121211212111111111111111111111", "positions_angstrom": [[6.169, 8.598, 8.65], [8.828, 9.806, 12.351], [9.435, 3.177, 9.688], [9.903, 10.026, 11.129], [8.419, 6.128, 12.279], [3.147, 6.063, 6.89], [3.581, 8.102, 11.524], [7.966, 6.501, 6.147], [5.512, 8.105, 9.997], [6.587, 7.815, 13.919], [5.897, 1.951, 15.817], [3.481, 0.656, 8.31], [7.261, 6.404, 13.434], [1.668, 5.991, 7.58], [9.766, 6.146, 13.114], [1.436, 3.488, 6.281], [1.98, 4.054, 13.61], [8.13, 10.377, 13.737], [7.749, 8.847, 8.841], [5.757, 7.446, 15.269], [5.095, 1.136, 10.334], [9.274, 0.482, 14.646], [9.06, 3.06, 6.627], [9.16, 4.525, 7.271], [2.323, 1.757, 8.498], [9.686, 4.147, 10.918], [5.596, 1.495, 14.266], [1.369, 6.149, 10.53], [2.502, 4.258, 5.268], [5.231, 5.897, 5.49], [8.767, 7.819, 9.616], [8.293, 4.595, 11.626], [0.892, 1.212, 9.019], [1.892, 6.64, 9.06], [5.089, 7.458, 11.392], [1.82, 2.761, 14.633], [6.396, 6.218, 6.634], [2.574, 7.572, 12.712], [6.425, 4.864, 7.571], [9.197, 1.808, 7.66], [0.246, 3.366, 11.87], [5.918, 7.503, 7.49], [6.14, 3.351, 6.994], [2.119, 2.193, 6.945], [5.834, 2.175, 8.064], [3.06, 2.963, 9.255], [3.899, 4.96, 5.918], [1.318, 7.216, 11.739], [10.445, 3.09, 5.686], [4.702, 3.563, 6.245], [3.206, 6.452, 13.621], [2.356, 8.867, 13.677], [-0.084, 5.482, 10.368], [2.325, 4.939, 11.106], [5.203, 5.888, 11.468], [1.821, 3.679, 12.015], [10.19, 2.674, 18.823], [9.232, 0.685, 10.202], [7.493, 2.953, 6.112], [3.053, 2.977, 15.678], [8.148, 7.106, 10.972], [9.998, 8.709, 10.166], [2.854, 2.518, 11.775], [9.209, 6.753, 8.478], [0.376, 6.528, 6.66], [5.028, 0.92, 8.728], [5.113, 2.79, 13.41], [9.854, 1.72, 9.143], [5.696, 10.062, 8.228], [9.309, 6.097, 7.03], [1.32, 4.409, 7.641], [0.147, 8.923, 16.837], [7.053, 10.282, 22.616], [4.958, 9.014, 20.777], [1.799, 2.546, 24.382], [5.303, 3.918, 22.907], [5.351, 3.704, 20.797], [2.231, 1.227, 19.823], [3.555, 6.501, 24.01], [2.074, 9.163, 20.813], [1.803, 3.916, 22.909], [5.45, 1.684, 17.71], [8.802, 9.168, 22.909], [8.66, 1.03, 20.595], [5.305, 5.356, 24.433], [7.073, 2.247, 20.328], [0.332, 8.176, 20.199], [7.051, 7.756, 22.425], [0.055, 6.503, 24.01], [0.05, 7.755, 22.425], [8.802, 7.798, 24.383], [5.586, 5.468, 17.038], [3.661, 10.146, 19.693], [5.304, 0.106, 24.432], [2.068, 6.282, 18.201], [4.92, 1.249, 20.108], [9.509, 6.442, 19.958], [0.024, 10.262, 19.521], [1.8, 7.796, 24.385], [1.683, 3.51, 20.832], [1.802, 9.167, 22.911], [7.054, 6.503, 24.009], [3.547, 7.755, 22.426], [4.552, 0.233, 14.316], [0.053, 1.254, 24.007], [0.053, 10.281, 22.619], [0.119, 1.691, 20.442], [5.6, 6.398, 20.395], [2.646, 6.476, 16.33], [7.3, 8.258, 18.719], [0.049, 2.504, 22.423], [3.57, 5.426, 19.263], [7.415, 5.625, 18.929], [9.352, 4.717, 18.81], [7.526, 7.123, 20.333], [8.803, 0.106, 24.433], [3.546, 2.504, 22.424], [5.503, 4.835, 18.922], [0.054, 5.032, 22.62], [1.803, 0.105, 24.433], [8.578, 3.719, 20.653], [5.3, 2.548, 24.378], [1.728, 6.739, 20.242], [3.766, 7.241, 20.445], [1.806, 5.355, 24.434], [3.553, 1.254, 24.008], [8.8, 2.548, 24.379], [3.553, 5.031, 22.619], [5.3, 7.797, 24.381], [8.803, 3.918, 22.907], [4.048, 3.073, 18.331], [7.054, 1.254, 24.006], [3.552, 10.28, 22.619], [6.966, 0.713, 18.648], [6.924, 0.912, 13.486], [5.302, 9.168, 22.908], [3.479, 2.844, 20.304], [7.048, 2.507, 22.422], [6.685, 3.171, 18.564], [8.462, 10.003, 19.063], [8.804, 5.356, 24.433], [8.785, 8.789, 20.772], [7.054, 5.033, 22.617], [4.016, 0.226, 17.712], [0.802, 10.315, 11.864], [1.811, 1.273, 14.046], [3.503, 8.216, 18.674], [7.578, 8.979, 14.413], [0.654, 7.929, 18.084], [1.566, 1.884, 17.385], [0.212, 5.642, 15.237], [5.765, 8.323, 12.627], [0.529, 10.062, 14.076], [0.501, 3.089, 15.505], [4.466, 4.866, 14.891], [3.634, 8.83, 15.932], [7.218, 6.813, 17.03], [0.706, 4.935, 17.956], [1.31, 10.038, 16.466], [9.236, 9.55, 17.295], [8.872, 5.546, 16.889], [0.027, 8.136, 15.434], [4.834, 3.602, 10.704], [3.404, 0.237, 12.088]]}, "run_times": ["melt and quench of 2 cells with the learned potential PET-MAD, 64 runs (164 atoms): 3,224 to 7,169 s each on 4 vCPUs (AMD EPYC, Intel Xeon).", "r²SCAN relaxation, 128 runs (164 atoms): 343 to 2,541 s each on 16 vCPUs (AMD EPYC, Intel Xeon).", "HSE06 single point, 4 runs (164 atoms): 760 to 2,092 s each on 16 vCPUs (AMD EPYC, Intel Xeon)."]}